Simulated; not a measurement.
{"formula": "TiIrCuGa", "space_group": "F-43m", "property": "Mössbauer parameters", "of": {"nucleus": "193Ir"}, "method": {"name": "r²SCAN", "program": "dft", "known_error": "In our tests its isomer shifts missed 7 measured ones by 0.12 mm/s on average, of a range of 2.5, but none was in an alloy."}, "notes": ["The parameters are for atoms at rest. They are calculated with harder PAW data than usual. Velocities are for the γ ray of 73 keV.", "The isomer shift is against Ir metal, from the density at the nucleus by a straight line that is fitted to the measured shifts of 7 sites. So few sites make the known error itself unsure, and five of them are complex ions, which we calculated in salts of our own choice.", "The values leave out spin–orbit coupling."], "structure": {"cell": {"a": 6.067}, "sites": [["Ti", "4a", 0, 0, 0], ["Ir", "4c", 0.25, 0.25, 0.25], ["Cu", "4d", 0.75, 0.75, 0.75], ["Ga", "4b", 0.5, 0.5, 0.5]], "relaxed_in": "r²SCAN", "starting_structure": "a calculated one from the Open Quantum Materials Database"}, "values": {"sites": {"Ir": {"isomer_shift_mm_per_s": 1.04, "quadrupole_splitting_mm_per_s": 0}}}, "ground_state": {"method": "r²SCAN", "program": "dft", "energy_above_hull_meV_per_atom": 89, "magnetic_order": "none"}, "notes_on_the_results": {"notes": ["By Löwdin's projections, Ir's d orbitals hold 8.09 electrons. These counts move charge from anions to cations, so they compare only between sites with like neighbours, and to about 0.03 electron."]}, "run_times": {"this_property": ["r²SCAN single point with electric field gradients, 2 runs (4 atoms, 800 eV cutoff): 88 s (19×19×19 k-mesh) and 3.1 min (26×26×26 k-mesh) on 4 vCPUs (Intel Xeon).", "r²SCAN single point (4 atoms, 16×16×16 k-mesh): 21 s on 4 vCPUs (Intel Xeon).", "Together these used 20 vCPU-minutes."]}}